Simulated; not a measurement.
{"formula": "Ge", "space_group": "P6_3/mmc", "property": "effective masses", "method": {"name": "r²SCAN without spin–orbit coupling or phonons, as the bare bands' conductivity masses, averaged over each edge's carriers at 300 K", "program": "The DFT code and BoltzTraP2 26.3.1", "known_error": "Our tests don't cover masses that fail their checks, or that are from a gap under 0.1 eV."}, "notes": ["Carrier masses, by BoltzTraP2 on the DFT code's bands in r²SCAN without spin–orbit coupling, whose gap is 0.10 eV. They are averaged over the carriers in all of a band edge's valleys at 300 K, with one relaxation time. The figures in these notes are only a guide, and aren't given as values."], "caution": "Some of these results are doubtful; see the notes after them.", "values": {"electron_mass_mₑ": null, "hole_mass_mₑ": null}, "structure": {"cell": {"a": 3.996, "c": 6.603}, "sites": [["Ge", "4f", "1/3", "2/3", 0.063]], "relaxed_in": "r²SCAN", "starting_structure": "a calculated one from the Materials Project"}, "ground_state": {"method": "r²SCAN", "program": "dft", "energy_above_hull_meV_per_atom": 16, "magnetic_order": "none"}, "notes_on_the_results": {"notes": ["Electrons, whose edge lies at Γ: 0.079 mₑ in the ab plane and 1.06 along c, with a harmonic mean of 0.11. Their density-of-states mass, with all bands and valleys, is 0.18 mₑ. At the edge's own wavevector, the next band lies 0.18 eV higher. Among the states within 0.1 eV of the edge, that vertical distance is no smaller.", "Holes, whose edge lies at Γ: 0.27 mₑ in the ab plane and 0.47 along c, with a harmonic mean of 0.32. Their density-of-states mass, with all bands and valleys, is 0.50 mₑ. Two bands meet at the edge.", "With a gap under 0.1 eV the masses are unsure, since a slight error in the levels could close it, or change a light mass greatly.", "The remaining notes are on the crystal's structure and ground state.", "Another structure of this formula, a measured one (COD 9011999) in space group Fd-3m, lies 15 meV per atom below the crystal.", "In r²SCAN, a gap as narrow as this crystal's is often half the real one, or less."]}, "run_times": {"this_property": ["r²SCAN single point with band energies, 6 runs (4 atoms, 600 k-points): from 10 s (bands at 64 k-points) to 19 s (bands at 320 k-points) on 4 vCPUs, summing to 82 s.", "BoltzTraP2, band interpolation and Boltzmann transport (4 atoms, 5 bands, 406 irreducible k-points): 46 s on 4 vCPUs (Intel Xeon).", "Together these used 8.5 vCPU-minutes."]}}